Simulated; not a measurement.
{"formula": "Fr2BeH4", "space_group": "Pnma", "property": "spin–orbit splittings at the band edges", "method": {"name": "r²SCAN with spin–orbit coupling", "program": "dft", "known_error": "In our tests on 11 semiconductors with no atom heavier than tellurium, r²SCAN's split-off energies were typically 5% under the measured ones (in Carrier and Wei, arXiv:cond-mat/0403409), while its gaps are usually too narrow, and its spin splittings have had only one test against measurement (Sakano et al., arXiv:1205.3005)."}, "notes": ["The bands, and so the gap, were made self-consistent with spin–orbit coupling, with no atom moved.", "The crystal has an inversion, which with time reversal keeps every level twofold, so no band's spins are split.", "Coordinates of k are in the reciprocal axes of the conventional cell.", "The remaining notes are on the crystal's structure and ground state.", "Rough estimates, from structures that learned potentials relaxed, put some other structures of this formula higher, and DFT didn't calculate them.", "Nearly all the compounds of Fr from which the hull is built are copies of like elements' compounds, so a missing competing phase is likelier than usual.", "The gap in r²SCAN is typically 20 to 30% too narrow, by our tests."], "caution": "Some of these results are doubtful; see the notes after them.", "values": {"r²SCAN_gap_without_the_coupling_eV": 4.52, "r²SCAN_gap_with_the_coupling_eV": 4.47, "valence_top_at": "near k = (0, 0.5, 0.33)", "conduction_bottom_at": "near k = (0.2, 0, 0)", "valence_spin_splitting_meV": 0, "valence_spin_splitting_coefficient_α_eV_Å": 0, "conduction_spin_splitting_meV": 0, "conduction_spin_splitting_coefficient_α_eV_Å": 0}, "structure": {"cell": {"a": 8.561, "b": 6.206, "c": 10.882}, "sites": [["Fr", "4c", 0.011, 0.25, 0.1803], ["Fr", "4c", 0.3456, 0.25, 0.905], ["Be", "4c", 0.2502, 0.25, 0.5884], ["H", "4c", 0.1948, 0.25, 0.4603], ["H", "4c", 0.4213, 0.25, 0.5957], ["H", "8d", 0.1893, 0.0569, 0.6496]], "relaxed_in": "r²SCAN", "starting_structure": "a guess, made by putting other elements into another crystal's structure, with its cell estimated from like compounds, by learned potentials and a fit to DFT's volumes"}, "ground_state": {"method": "r²SCAN", "program": "dft", "energy_above_hull_meV_per_atom": 0, "magnetic_order": "none"}, "notes_on_the_results": {"notes": ["Without the coupling, the valence edge at Γ has three levels within 172 meV. With it, the second pair of levels there lies 130 meV lower than the first, and the third 268 meV lower. The closest fit to one threefold level has a split-off energy of 165 meV. That doesn't count as a value, since without the coupling another level lies only 69 meV beyond them, and may be among those pairs.", "Without the coupling, the conduction edge isn't a threefold level that lies clear of the other bands, so it gets no split-off energy."]}, "run_times": {"this_property": ["r²SCAN+SOC single point with band energies (28 atoms, 24 k-points, with a search for the band edges over many further k-points): 13 min on 16 vCPUs (AMD EPYC)."]}}